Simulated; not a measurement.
{"formula": "Au2TiAl", "space_group": "P4/mmm", "property": "relaxed structure and formation energy", "method": {"name": "r²SCAN", "program": "our DFT code", "known_error": "On alloys and other crystals with few anions or none in our tests, it missed measured formation enthalpies by 0.05 eV per atom and volumes by 1.5% on average. Its competing phases and elements may have used any of our builds. Put on one zero, their energies agreed within 0.13 meV per atom in nine of ten, but about one magnetic run in fifty ended in another state."}, "notes": ["A learned potential took the relaxation's first steps, and DFT finished it. No distortion of lower symmetry was looked for, except any that an order of spins or orbitals brings, so the crystal may be unstable against one.", "The values with spin–orbit coupling rest on a further run, with no atom moved and the spins started along c. All the others leave it out. In our tests on six compounds, our DFT code and VASP differed by 0.01 eV per atom on average in the coupling's effect on the formation energy.", "The hull is built from a list of measured and predicted phases of these elements, in the same method. Most of those were relaxed by a learned potential and then loosely by DFT, which in a few left the potential's cell as it was.", "In our tests the cohesive energies of 22 transition metals missed by 0.4 eV per atom on average, and a compound carries its elements' errors in proportion.", "The states at the Fermi level are averaged over about 0.1 eV.", "The formation energy is relative to fcc Au, ω-Ti (lower in r²SCAN than its usual form) and fcc Al.", "r²SCAN can give a metal moments that are too large, or that the real one lacks, and can choose the wrong order."], "caution": "Some of these results are doubtful; see the notes after them.", "values": {"formation_energy_eV_per_atom": -0.441, "energy_above_hull_meV_per_atom": 63, "cohesive_energy_eV_per_atom": 4.22, "band_gap_eV": 0.0, "states_at_fermi_level_per_eV_per_atom": 0.47, "unenhanced_sommerfeld_coefficient_mJ_per_K2_per_mol_of_atoms": 1.11, "density_g_per_cm3": 11.81, "volume_Å3_per_atom": 16.48, "magnetic_order": "ferromagnetic", "kind_of_order_is_decided_in_this_method": false, "net_moment_μB_per_formula_unit": 1.13, "formation_energy_with_spin_orbit_eV_per_atom": -0.47, "band_gap_with_spin_orbit_eV": 0.0, "states_at_fermi_level_with_spin_orbit_per_eV_per_atom": 0.47, "dimensions_of_bonding": 3, "is_polar": false, "nearest_neighbours_Å": {"Au–Al": 2.72, "Au–Ti": 2.86}, "neighbours": {"Au": "4 Al at 2.72 Å, 4 Ti at 2.86 Å and 4 Au at 3.07 Å", "Ti": "8 Au at 2.86 Å and 4 Ti at 3.07 Å", "Al": "8 Au at 2.72 Å and 4 Al at 3.07 Å"}, "shortest_distances_of_other_pairs_Å": {"Ti–Al": 3.5}, "lowest_mixture_of_other_formulas": [{"formula": "TiAu2", "space_group": "Cmcm", "share_of_atoms": 0.5, "formation_energy_eV_per_atom": -0.489, "structure_is_from": "our own calculations"}, {"formula": "AuAl2", "space_group": "Fm-3m", "share_of_atoms": 0.25, "formation_energy_eV_per_atom": -0.483, "structure_is_from": "the Materials Project"}, {"formula": "TiAuAl", "space_group": "P6_3/mmc", "share_of_atoms": 0.25, "formation_energy_eV_per_atom": -0.555, "structure_is_from": "the Materials Project"}], "energy_above_that_mixture_meV_per_atom": 63}, "structure": {"cell": {"a": 3.066, "c": 7.009}, "sites": [["Au", "2g", 0, 0, 0.2666], ["Ti", "1c", 0.5, 0.5, 0], ["Al", "1d", 0.5, 0.5, 0.5]], "relaxed_in": "r²SCAN", "before_relaxation": {"source": "a calculated one from the Alexandria database", "space_group": "P4/mmm", "cell": {"a": 3.089, "c": 7.061}, "sites": [["Au", "2g", 0, 0, 0.2624], ["Ti", "1c", 0.5, 0.5, 0], ["Al", "1d", 0.5, 0.5, 0.5]]}}, "notes_on_the_results": {"notes": ["Another structure of this formula, one from the Materials Project in space group Fm-3m, lies 22 meV per atom below the crystal. That structure has a formation energy of −0.463 eV per atom and 16.5 Å³ per atom, and is listed with 4 atoms in its primitive cell. On its own mesh of k-points, that structure's gap is zero in r²SCAN. The Materials Project or the COD lists a sample in that space group.", "The magnetic order is undecided, since the lowest states are too close to rank with confidence."]}, "run_times": {"relaxation_and_ground_state": ["The learned potential PET-MAD, first guess at the structure, which DFT may not use (4 atoms): 12 s on 4 vCPUs (AMD EPYC).", "Our DFT code, r²SCAN single point, 9 runs: from 4 s (4 atoms, 486 k-points, light settings) to 23 s (8 atoms, 256 k-points, spin-polarised, light settings) on 4 vCPUs, summing to 1.7 min.", "Our DFT code, r²SCAN single point, 4 runs (spin-polarised): from 10 s (16 atoms, 128 k-points, light settings) to 38 s (16 atoms, 864 k-points) on 16 vCPUs (AMD EPYC), summing to 70 s.", "Our DFT code, r²SCAN relaxation (4 atoms, 576 k-points, spin-polarised, 4 steps): 10 s on 4 vCPUs (AMD EPYC).", "Our DFT code, r²SCAN relaxation, 5 runs (spin-polarised): from 14 s (4 atoms, 3,150 k-points, 5 steps) to 84 s (16 atoms, 864 k-points, 5 steps) on 16 vCPUs (AMD EPYC), summing to 2.8 min.", "Our DFT code, r²SCAN single point with band energies (4 atoms, 3,456 k-points, bands at 288 k-points, spin-polarised): 10 s on 16 vCPUs (AMD EPYC).", "Our DFT code, r²SCAN single point with density of states (4 atoms, 2,250 k-points, spin-polarised): 23 s on 4 vCPUs (AMD EPYC).", "Our DFT code, r²SCAN+SOC single point with density of states (4 atoms, 2,250 k-points): 19 s on 16 vCPUs (AMD EPYC).", "Together these used 80 vCPU-minutes."]}}